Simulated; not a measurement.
{"formula": "MnCoGe", "space_group": "P3m1", "property": "lattice thermal conductivity", "of": {"temperature_K": 600}, "method": {"name": "the phonons' Boltzmann equation with three-phonon, four-phonon and isotope scattering but none by electrons or spins, and wave-like tunnelling between branches, on forces from r²SCAN", "program": "The DFT code, phono3py 4.13 and FourPhonon 1.3, with our own scripts for the force constants", "known_error": "In our test on six metals, against the lattice's part in published calculations that have the electrons' scattering, three came within 15% and three were about 2 to 4 times too high, and four carbides and nitrides that we checked for their high values were 4 to 9 times too high."}, "notes": ["The crystal is taken as perfectly ordered, and any mixing of its elements on one kind of site, as in a solid solution, would usually lower the conductivity, and greatly if their masses differ widely.", "The conductivity is a mean over directions, for the perfect lattice as it is at 0 K, whether or not that survives to this temperature.", "The force constants were fitted to the forces in 84 randomly displaced supercells, without the long-range forces of Born charges, which need a gap.", "The forces are those of the antiferromagnetic state that was calculated, at 0 K. Heat that the spins carry is left out, and so is their scattering of phonons. That scattering would lower the lattice's part, above all where the spins are disordered.", "In r²SCAN the crystal has no gap, or one of under 0.1 eV. Heat that electrons carry, which is most of a good metal's, is left out, and so is their scattering of phonons. In our test, InAs, InSb and black phosphorus, whose calculated gaps are under 0.1 eV, came within 13% of their measured conductivities. Cu, TiC and θ-TaN came within 15% of the lattice's part in published calculations that have that scattering, but W was 4 times as high. Al was about 2 to 3.5 times as high as published even without it. TiN, HfN, TaC and NbC, which were checked for their high values, were 4 to 9 times as high as published lattice parts.", "The strongest bonds set the cubic forces' share, which says little of a loosely held atom.", "The carriers' medians are weighted by the heat that each mode carries, and that of the free path needn't be the product of the other two. These medians follow whichever modes still carry the heat, so more scattering can raise them.", "Branches are counted from the lowest at each wavevector.", "The phonons' mesh has 1,859 wavevectors, and a listed mode's share of the heat is that of all its equivalent wavevectors together. The modes nearest Γ also stand for the longer waves that the mesh misses, so their shares, and those of the lowest frequencies, depend on the mesh.", "Tunnelling between branches is in the conductivity, and is left out of the shares of the heat and of the medians. Tunnelling isn't calculated again for any figure in grains, with one isotope or without four-phonon scattering.", "The grains' walls are taken to scatter every phonon.", "The heat capacity and the diffusivity too are the vibrations' alone.", "The supercells' electrons are smeared by 0.2 eV, which weakens any anomaly that comes from the Fermi surface.", "Wavevectors q are in the reciprocal axes of the conventional cell.", "The remaining notes are on the crystal's structure and ground state.", "r²SCAN puts the magnetic metals Cr, Fe and Co too low in energy beside many of their compounds, so one that has been made can seem unstable, most of all where that element is among its competing phases.", "r²SCAN can give a metal moments that are too large, or that the real one lacks, and can choose the wrong order.", "r²SCAN's large moments on Mn made several metals' volumes over 5% too large in our tests."], "caution": "Some of these results are doubtful; see the notes after them.", "structure": {"cell": {"a": 4.05, "c": 5.414}, "sites": [["Mn", "1a", 0, 0, 0], ["Mn", "1a", 0, 0, 0.4982], ["Co", "1b", "1/3", "2/3", 0.218], ["Co", "1c", "2/3", "1/3", 0.7158], ["Ge", "1b", "1/3", "2/3", 0.7558], ["Ge", "1c", "2/3", "1/3", 0.2599]], "relaxed_in": "r²SCAN", "starting_structure": "a calculated one from the Materials Project"}, "values": {"conductivity_W_per_m_K": 1.9, "conductivity_by_axis_W_per_m_K": {"a": 2.3, "b": 2.3, "c": 1.1}, "isotopically_pure_conductivity_W_per_m_K": 1.9, "conductivity_in_100_nm_grains_W_per_m_K": 1.7, "lattice_thermal_diffusivity_mm2_per_s": 0.6, "isochoric_heat_capacity_MJ_per_m3_K": 3.17, "heat_carriers": {"median_free_path_nm": 5.0, "median_speed_km_per_s": 2.7, "median_lifetime_ps": 1.7, "percent_of_heat_capacity_that_carries_half_the_heat": 1.2}, "frequency_below_which_heat_is_carried_cm-1": {"50%": 75, "90%": 193}, "percent_of_heat_by_frequency_cm-1": {"0 to 25": 8, "25 to 50": 26, "50 to 75": 13, "75 to 100": 19, "100 to 125": 10, "125 to 150": 6, "150 to 175": 4, "175 to 200": 5, "200 to 225": 3, "225 to 250": 2, "over 250": 3}, "percent_of_heat_by_branch": {"1": 14, "2": 25, "3": 30, "4": 4, "5": 5, "6": 4, "7 to 18": 19}, "modes_that_carry_the_most_heat": [{"branch": 3, "at": "q = (1/13, 0, 0)", "equivalent_wavevectors": 6, "frequency_cm-1": 42, "speed_km_per_s": 5.8, "lifetime_ps": 9.5, "percent_of_heat": 7.1}, {"branch": 2, "at": "q = (1/13, 0, 0)", "equivalent_wavevectors": 6, "frequency_cm-1": 22, "speed_km_per_s": 3.0, "lifetime_ps": 17, "percent_of_heat": 3.6}, {"branch": 3, "at": "q = (1/13, 1/13, 1/11)", "equivalent_wavevectors": 12, "frequency_cm-1": 75, "speed_km_per_s": 5.4, "lifetime_ps": 3.4, "percent_of_heat": 2.9}, {"branch": 3, "at": "q = (1/13, 1/13, 0)", "equivalent_wavevectors": 6, "frequency_cm-1": 73, "speed_km_per_s": 5.6, "lifetime_ps": 4.4, "percent_of_heat": 2.1}, {"branch": 3, "at": "q = (1/13, 0, 1/11)", "equivalent_wavevectors": 6, "frequency_cm-1": 48, "speed_km_per_s": 5.3, "lifetime_ps": 3.8, "percent_of_heat": 2.0}, {"branch": 3, "at": "q = (0, 1/13, 1/11)", "equivalent_wavevectors": 6, "frequency_cm-1": 47, "speed_km_per_s": 5.2, "lifetime_ps": 3.8, "percent_of_heat": 1.9}, {"branch": 1, "at": "q = (1/13, 0, 0)", "equivalent_wavevectors": 6, "frequency_cm-1": 18, "speed_km_per_s": 2.5, "lifetime_ps": 13, "percent_of_heat": 1.8}, {"branch": 3, "at": "q = (2/13, 0, 0)", "equivalent_wavevectors": 6, "frequency_cm-1": 84, "speed_km_per_s": 5.5, "lifetime_ps": 3.4, "percent_of_heat": 1.5}], "heat_capacity_weighted_anharmonic_linewidth_percent_of_frequency": 7.3, "cubic_forces_at_classical_thermal_displacements_percent_of_harmonic": 27, "four_phonon_percent_of_heat_carrying_phonons_scattering": 15, "tunnelling_percent_of_conductivity": 21}, "ground_state": {"method": "r²SCAN", "program": "dft", "energy_above_hull_meV_per_atom": 66, "magnetic_order": "antiferromagnetic", "kind_of_order_is_decided_in_this_method": false}, "notes_on_the_results": {"notes": ["The conductivity would be 16% higher without four-phonon scattering, and unchanged in the relaxation-time approximation.", "Our own correction for the longest sound waves, which phono3py's mesh samples poorly, gives 9% of the conductivity.", "At 600 K its phonons are strongly damped. Heat then also shifts their frequencies, which is left out, and can change the value by a third or more.", "A separate calculation of its harmonic spectrum, by frozen waves, found no imaginary mode at its own wavevectors.", "The remaining notes are on the crystal's structure and ground state.", "The crystal's structure is within 0.1 Å of space group P6_3mc.", "The crystal's relaxation began in space group P6_3/mmc with 6 atoms in the primitive cell, and didn't keep that symmetry.", "The crystal lies 66 meV per atom above another structure of this formula, one built by analogy with a form of MnRhGe, in space group Ima2.", "Another structure of this formula, one from the Materials Project in space group Pnma, lies 45 meV per atom below the crystal.", "The magnetic order is undecided, since the lowest states are too close to rank with confidence.", "Against the structure on which the magnetic orders were first compared, the lowest one's relaxation strains the crystal by up to 1.4% and shifts atoms by up to 0.14 Å."]}, "run_times": {"this_property": ["Drawing of randomly displaced supercells: 1 s on 4 vCPUs (AMD EPYC).", "r²SCAN single point, 94 runs (spin-polarised): from 59 s (36 atoms, 54 k-points) to 8.5 min (48 atoms, 36 k-points) on 16 vCPUs, summing to 3.4 h.", "phono3py and FourPhonon, phonon Boltzmann transport with three-phonon scattering and randomly sampled four-phonon processes, after a fit of force constants to given forces (6 atoms, 1,859 three-phonon q-points): 4.4 min on 16 vCPUs (AMD EPYC).", "Together these used 56 vCPU-hours."]}}